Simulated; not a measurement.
{"formula": "Li2PbMnBr6", "space_group": "R3", "property": "magnetic ground state among collinear orders", "method": {"name": "r²SCAN+U+rVV10 (U = 1.7 eV on Mn)", "program": "dft", "known_error": "On oxides and halides with a U in our tests, it told rightly whether a magnet has a net moment or is an antiferromagnet in 158 of 184, missed measured ordered moments by 0.3 μB on average, and gave an order to 10 of 11 that really have none. Its competing phases and elements may have used any of our builds. Put on one zero, their energies agreed within 0.13 meV per atom in nine of ten, but about one magnetic run in fifty ended in another state."}, "notes": ["The moments are spins alone, and a site's is that within a sphere whose radius is about 0.4 of its atom's shortest bond.", "The values with spin–orbit coupling rest on a further run, with no atom moved and the spins started along c. All the others leave it out.", "In our tests on five chlorides and bromides, the gap in r²SCAN with a U was up to 1.5 eV too narrow.", "With spin–orbit coupling a gap in r²SCAN+U+rVV10 is usually too narrow, so it needn't be nearer the real one than the gap without."], "caution": "Some of these results are doubtful; see the notes after them.", "structure": {"cell": {"a": 6.95, "c": 19.103}, "sites": [["Li", "3a", 0, 0, 0], ["Li", "3a", 0, 0, 0.4927], ["Pb", "3a", 0, 0, 0.1928], ["Mn", "3a", 0, 0, 0.6855], ["Br", "9b", -0.0037, 0.3296, 0.4203], ["Br", "9b", 0.0131, 0.6233, 0.2605]], "relaxed_in": "r²SCAN+U+rVV10 (U = 1.7 eV on Mn)", "starting_structure": "a calculated one from the Alexandria database"}, "values": {"magnetic_order": "antiferromagnetic", "kind_of_order_is_decided_in_this_method": true, "net_moment_μB_per_formula_unit": 0.0, "site_moments_μB": {"Mn": [4.56, -4.56]}, "with_spin_orbit": {"sizes_of_spin_moments_μB": {"Mn": 4.56}}, "without_it_on_the_same_k_points": {"sizes_of_spin_moments_μB": {"Mn": 4.56}}, "list_of_orders": [{"order": "the ground state's order (spins opposed in 2/3 of the Mn–Mn pairs at 6.95 Å and 1/3 at 7.53 Å)", "energy_meV_per_magnetic_atom": -0.8}, {"order": "spins opposed in none of the Mn–Mn pairs at 6.95 Å and all at 7.53 Å", "energy_meV_per_magnetic_atom": -0.7}, {"order": "spins opposed in 2/3 of the Mn–Mn pairs at 6.95 Å and 2/3 at 7.53 Å", "energy_meV_per_magnetic_atom": -0.3}, {"order": "parallel spins", "energy_meV_per_magnetic_atom": 0}]}, "ground_state": {"method": "r²SCAN+U+rVV10", "program": "dft", "energy_above_hull_meV_per_atom": 38}, "notes_on_the_results": {"notes": ["By their coarse meshes of k-points, the list's energies can be several meV off.", "The lowest orders that were compared lie within 1 meV per magnetic atom of each other, so in this method the crystal would order only below about 10 K, if at all, unless other pairs of spins couple more strongly.", "Spins are opposed in 2/3 of the Mn–Mn pairs at 6.95 Å and in 1/3 at 7.53 Å. The spins form alternating (101) layers, 5.7 Å apart. With its spins parallel, the net moment is 5.00 μB per formula unit, which counts the spin outside the spheres too.", "This is the lowest state found from four collinear starts. The list's distances and energies, per Mn, are from rougher runs with fewer k-points, on the structure relaxed from parallel spins. With the full k-points, and relaxed only where that promised a gain, this state lies 0.8 meV per Mn below parallel spins. Relaxing this order promised next to no gain, so its structure is the one to which the parallel start relaxed."]}}